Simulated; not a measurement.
{"title": "On bare rutile TiO₂(110), one Ti atom takes 1 HCOO", "sort": "removal by an acid", "process": "A model of a step in thermal atomic layer etching. Materials and reagents are varied systematically, so this pair needn't be a known or workable etch.", "surface": "bare rutile TiO₂(110). The reacting atom is one of the top Ti atoms, chosen for its low coordination. It starts with 5 O as neighbours.", "notation": "Each energy is that of its equation's right side less the left, so it's negative where energy is released. What isn't in square brackets is a gas.", "series": [{"series": "On oxides, a metal atom takes 1 HCOO", "what_changes": "the surface", "here": "bare rutile TiO₂(110)"}, {"series": "On the (110) face of a rutile dioxide, a metal atom takes 1 HCOO", "what_changes": "the compound", "here": "TiO₂"}, {"series": "On bare rutile TiO₂(110), one Ti atom takes 1 of an anionic ligand", "what_changes": "the ligand", "here": "HCOO"}, {"series": "On bare rutile TiO₂(110), one Ti atom takes one HCOO after another", "what_changes": "their number", "here": 1}], "method": {"slab": "The slab was cut from the bulk crystal, with 3 trilayers, of which the lowest is held. Its back has split water, which stands in for the crystal below. For this record DFT relaxed all but the 54 held atoms of the slab's 126 (Ti₃₆H₁₂O₇₈), in a periodic cell of 10.97 by 10.97 Å at 72° (1.15 nm²) that is 30 Å high.", "dft": "Plane-wave PAW DFT in our DFT code, with a cutoff of 570 eV (around which the plane waves fade out), the Γ point alone, Gaussian smearing of 0.02 eV and a dipole correction. Each gas is one molecule in a box, at the same cutoff. Structures were converged on r²SCAN+rVV10's own forces, to 0.03 eV/Å unless a doubt says otherwise, by our optimiser, in which a learned potential only chooses the next point. Each energy is then a single point with a search for lower electronic states, magnetic ones included. The values in HSE06-D3(BJ), rev-vdW-DF2, RPBE and ωB97M-V are such single points on r²SCAN+rVV10's structures, and not those methods' own minima or saddles. RPBE has no dispersion term, so can put a state that dispersion binds, as it does a large adsorbed molecule, far too high.", "search": "Each changed surface was searched with the potential PET-MAD-S 1.6, learned from r²SCAN without spin, with D3(BJ) added, in 432 relaxations from random starts, short hot dynamics, ligands placed anew, hops of anions and hops of protons. Only forms in which every ligand is whole and bonded to the reacting atom, and no other metal atom has moved by over 1.6 Å, were counted. Those counts include a deeper search, from new starts and with more moves of anions, for the surface with 1 HCOO on its Ti atom and 1 H on its O atoms. Molecules' shapes and spins were searched with the learned potential OrbMol-v2. DFT relaxed the lowest one or few of each, and its own lowest is given. A lower form may exist."}, "known_errors": ["This sort missed our check against whether acetylacetone etches oxide powders continuously, a little or not at all, which tests only an order. Over 9 cases, the energy of an atom's whole removal from one flat face in r²SCAN+rVV10 put 7 of 20 like pairs (35%) in the measured order, where the mark was 75% and chance gives 50%. So these energies alone don't tell which oxides an acid etches. No other acid was tested. Split afterwards, 4 of 6 pairs of one valence were right, but only 3 of the other 14. The likely reason is that these energies lack the entropy of the gas that is used up, and so favour a metal that takes more ligands.", "A search with twice the effort and another seed led DFT to a form of one of the changed surfaces over 0.1 eV lower in 11 of 46 repeated cases (by up to 1.33 eV). Those repeats were made without any deeper search. On halides, slabs with 1.5 to 2.1 times the atoms changed 12 cases' energies by 0.076 eV on average (2.1% of their mean size), and by at most 0.22. VASP, on the same structures and where it found the same total moments, changed 26 cases' energies by 0.035 eV on average (1.3% of their mean size), and by at most 0.18. A finer k-mesh changed 24 cases' energies by 0.007 eV on average (0.2% of their mean size), and by at most 0.08.", "With two or more ligands on the atom, one search alone can miss a far lower form. ", "Molecules and crystals passed our check of the changes between like cases, against measured or tabulated enthalpies, which include the vibrations that these energies lack. r²SCAN+rVV10's mean errors, with their shares of the enthalpies' mean size, were 0.17 eV (5%) for 19 sublimations of halides, 0.10 eV (9%) for 13 gaseous dimers and adducts, 0.31 eV (33%) for 9 gas reactions that each exchange two to four F for Cl (half of it from InF₃ alone) and 0.33 eV (35%) for 4 reactions that form gaseous acetylacetonates. In the first two groups its values mostly lie above the enthalpies. On r²SCAN+rVV10's structures the four shares were 4, 8, 50 and 52% in HSE06-D3(BJ); 11, 10, 39 and 46% in rev-vdW-DF2; 43, 42, 41 and 53% in RPBE; 4, 5, 35 and 24% in ωB97M-V.", "Energies are electronic ones, extrapolated to no smearing, with no zero-point, thermal or entropy terms and no spin–orbit coupling. They hold for this slab and coverage, and the slab's size wasn't varied for this case.", "These are differences between minima. No barrier was calculated, nor any decomposition of the ligands, and each gas is the one written molecule, though some would condense or form larger ones."], "doubts": ["Some of these results are doubtful; see the notes after them."], "values": [{"quantity": "energy to take up the last ligand from its acid", "definition": "[the starting surface] + HCOOH → [the surface with 1 HCOO on its Ti atom and 1 H on its O atoms]", "eV": {"r²SCAN+rVV10": -2.21, "HSE06-D3(BJ)": -2.14, "rev-vdW-DF2": -1.87, "RPBE": -0.8, "ωB97M-V": -2.24}, "agreement": "The 4 methods with dispersion agree on the sign, and span 0.37 eV, or 17% of r²SCAN+rVV10's value. RPBE, without dispersion, has the same sign as r²SCAN+rVV10."}], "states": {"about": "All of these are r²SCAN+rVV10's, unless a key names another method. An atom's number is its place in the cell, and a bonded neighbour is any atom within about 1.3 times the sum of the covalent radii. A slab's gap and edges are those of the whole thin slab at its k-points, surface states and underside included, so they aren't the material's own. The dipole is the whole cell's, and is positive where its positive end is on top. Numbers differ from state to state. Positions are those of the reacting atom, its ligands and their bonded neighbours, or of the atoms around a vacancy, with the vacuum along +z.", "each": [{"state": "the starting surface", "formula": "Ti₃₆H₁₂O₇₈", "bonded_neighbours_Å": {"Ti98": "O86 1.79, O110 1.94, O109 1.94, O119 1.94, O118 1.94"}, "bonds_that_tie_it_to_the_surface_Å": {"Ti98": [1.79, 1.94, 1.94, 1.94, 1.94]}, "bader_charges_e": {"Ti98": 2.33}, "gap_eV": {"r²SCAN+rVV10": 2.27, "HSE06-D3(BJ)": 3.43}, "band_edges_from_the_vacuum_eV": {"r²SCAN+rVV10": {"highest_filled": -7.53, "lowest_empty": -5.26}, "HSE06-D3(BJ)": {"highest_filled": -8.27, "lowest_empty": -4.84}}, "dipole_e_Å": -0.52, "positions_Å": "O86 2.40 1.74 12.84; Ti98 2.40 1.73 14.64; O109 0.49 1.84 14.97; O110 2.87 3.58 14.97; O118 1.93 -0.13 14.95; O119 4.31 1.62 14.95"}, {"state": "the surface with 1 HCOO on its Ti atom and 1 H on its O atoms", "formula": "Ti₃₆CH₁₄O₈₀", "other_starts_relaxed_by_dft_lie_higher_by_eV": [0.37, 0.42], "bonded_neighbours_Å": {"Ti98": "O118 1.93, O109 1.93, O86 1.95, O110 1.96, O119 1.96, O129 2.06", "H131": "O122 0.96"}, "bonds_that_tie_it_to_the_surface_Å": {"Ti98": [1.93, 1.93, 1.95, 1.96, 1.96]}, "ligands'_bonds_to_metal_atoms_Å": ["HCOO: O127–Ti97 2.04, O129–Ti98 2.06"], "rise_from_its_starting_place_Å": 0.16, "bader_charges_e": {"Ti98": 2.38, "O127": -1.22, "O129": -1.23, "sum over the ligands": -0.64}, "gap_eV": {"r²SCAN+rVV10": 2.25, "HSE06-D3(BJ)": 3.41}, "band_edges_from_the_vacuum_eV": {"r²SCAN+rVV10": {"highest_filled": -7.03, "lowest_empty": -4.78}, "HSE06-D3(BJ)": {"highest_filled": -7.76, "lowest_empty": -4.35}}, "dipole_e_Å": -0.2, "positions_Å": "O86 2.41 1.77 12.85; Ti97 0.03 -0.03 14.81; Ti98 2.38 1.74 14.80; O109 0.45 1.89 14.74; O110 2.87 3.63 14.93; O118 1.96 -0.14 14.76; O119 4.33 1.64 14.93; O122 0.50 4.31 16.10; O127 0.30 0.18 16.82; C128 1.19 0.86 17.39; O129 2.06 1.59 16.83; H130 1.20 0.84 18.49; H131 0.90 3.80 16.82"}, {"state": "HCOOH", "formula": "CH₂O₂", "bonded_neighbours_Å": {"H1": "O2 0.97"}, "bader_charges_e": {"H1": 0.59, "O4": -1.21}}]}, "notes_on_the_results": {"doubts": ["Binding on this face swings with the number of layers. On the bare slab, split water is bound about 0.1 eV (8%) more strongly than the mean for six and seven layers, and NH₃ within 2% of it. The slab's highest filled level lies in its lower half, about 0.3 eV inside the upper half's gap."]}, "run_times": ["r²SCAN+rVV10 relaxation in our DFT code, with the learned potential PET-MAD choosing the steps, 4 runs (126 to 131 atoms): 57 to 137 s each on 16 vCPUs (AMD EPYC, Intel Xeon).", "r²SCAN+rVV10 single point in our DFT code, with a search for lower electronic states, 4 runs (126 to 131 atoms): 87 to 302 s each on 16 vCPUs (AMD EPYC, Intel Xeon).", "search for low forms with the learned potential PET-MAD and D3(BJ), 4 runs (129 to 131 atoms): 1,310 to 6,318 s each on 16 vCPUs (AMD EPYC, Intel Xeon).", "search for low forms with the learned potential PET-MAD and D3(BJ) (126 atoms): 2,694 s on 32 vCPUs (AMD EPYC).", "rev-vdW-DF2 single point in our DFT code, with a search for lower electronic states, 2 runs (126 to 131 atoms): 41 to 79 s each on 16 vCPUs (AMD EPYC, Intel Xeon).", "RPBE single point in our DFT code, with a search for lower electronic states, 2 runs (126 to 131 atoms): 26 to 54 s each on 16 vCPUs (AMD EPYC, Intel Xeon).", "HSE06-D3(BJ) single point in our DFT code, with a search for lower electronic states (126 atoms): 19 s on one H200.", "ωB97M-V single point in our DFT code, with a search for lower electronic states (126 atoms): 35 s on one H100.", "HSE06-D3(BJ) single point in our DFT code, with a search for lower electronic states (131 atoms): 517 s on 16 vCPUs (Intel Xeon).", "ωB97M-V single point in our DFT code, with a search for lower electronic states (131 atoms): 1,339 s on 16 vCPUs (AMD EPYC).", "search for a molecule's low forms with the learned potential OrbMol-v2 (5 atoms): 11 s on 8 vCPUs (AMD EPYC).", "r²SCAN+rVV10 relaxation of a molecule in our DFT code, with the learned potential OrbMol-v2 choosing the steps (5 atoms): 16 s on 16 vCPUs (AMD EPYC).", "r²SCAN+rVV10 single point of a molecule in our DFT code, with a search for lower electronic states (5 atoms): 40 s on 8 vCPUs (AMD EPYC).", "rev-vdW-DF2 single point of a molecule in our DFT code, with a search for lower electronic states (5 atoms): 21 s on 8 vCPUs (AMD EPYC).", "RPBE single point of a molecule in our DFT code, with a search for lower electronic states (5 atoms): 13 s on 8 vCPUs (AMD EPYC).", "HSE06-D3(BJ) single point of a molecule in our DFT code, with a search for lower electronic states (5 atoms): 28 s on 8 vCPUs (AMD EPYC).", "ωB97M-V single point of a molecule in our DFT code, with a search for lower electronic states (5 atoms): 72 s on 8 vCPUs (AMD EPYC)."]}